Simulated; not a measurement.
{"formula": "NdAl3(BO3)4", "space_group": "R32", "property": "electronic permittivity and Born charges", "method": {"name": "HSE06 perturbation theory, with the ions held, on the structure from r²SCAN", "program": "our DFT code", "known_error": "In our tests of HSE06 on 19 crystals without moments, the electronic permittivity was typically 2% from the measured one, and at worst 35% too low, but no tested crystal had 4f in the core."}, "notes": ["The indices and the reflectance, at normal incidence, hold well below the gap and above the vibrations, and the polarisability is by Clausius and Mossotti's relation. A single permittivity is a mean over directions, and the single index and the reflectance follow from the mean electronic permittivity. The principal indices are listed lowest first, and the birefringence is their spread.", "Tensors have x along a and y in the plane of a and b, and a Born tensor is that of the atom at its site's listed position, with a row for each direction of the field. An element's sites are numbered in the structure's order.", "The structure's stability wasn't tested in HSE06.", "The remaining notes are on the crystal's structure and ground state.", "Nd is calculated as trivalent, with its 4f electrons held in the core, so their moment and levels are left out. Its PAW file is pslibrary's, regenerated with an added f projector that was set by agreement with VASP.", "The gap in r²SCAN is usually too narrow, but the 4f levels that are left out, above all Pr's and Tb's, can really lie inside a wide gap, and make the real one narrower still."], "structure": {"cell": {"a": 9.34, "c": 7.308}, "sites": [["Nd", "3a", 0, 0, 0], ["Al", "9d", 0.4437, 0, 0], ["B", "3b", 0, 0, 0.5], ["B", "9e", 0.5588, 0, 0.5], ["O", "9e", 0.1487, 0, 0.5], ["O", "9e", 0.4101, 0, 0.5], ["O", "18f", 0.0339, 0.8133, 0.1927]], "relaxed_in": "r²SCAN", "starting_structure": "a calculated one from the Materials Project"}, "values": {"electronic_permittivity": 3.05, "refractive_index": 1.75, "principal_refractive_indices": [1.698, 1.772, 1.772], "birefringence": 0.074, "reflectance_below_the_gap": 0.074, "electronic_polarisability_Å3_per_formula_unit": 17.9, "electronic_permittivity_tensor": [[3.14, 0, 0], [0, 3.14, 0], [0, 0, 2.88]], "born_charges_e": [{"site": "Nd", "mean": 3.91, "tensor": [[3.95, 0, 0], [0, 3.95, 0], [0, 0, 3.85]]}, {"site": "Al", "mean": 3.24, "tensor": [[3.23, 0, 0], [0, 3.29, 0.06], [0, 0.09, 3.21]]}, {"site": "B1", "mean": 2.28, "tensor": [[2.87, 0, 0], [0, 2.87, 0], [0, 0, 1.09]]}, {"site": "B2", "mean": 2.21, "tensor": [[2.52, 0, 0], [0, 2.98, 0.22], [0, -0.01, 1.15]]}, {"site": "O1", "mean": -1.83, "tensor": [[-2.63, 0, 0], [0, -1.42, -0.26], [0, -0.2, -1.46]]}, {"site": "O2", "mean": -1.86, "tensor": [[-2.51, 0, 0], [0, -1.64, -0.12], [0, -0.06, -1.43]]}, {"site": "O3", "mean": -1.91, "tensor": [[-1.8, -0.31, -0.4], [-0.33, -2.38, 0.07], [-0.38, 0.1, -1.56]]}]}, "measured": ["Measured: refractive index 1.72 (huntite, along c).", "Measured: refractive index 1.79 (huntite, in the basal plane)."], "ground_state": {"method": "r²SCAN", "program": "our DFT code", "energy_above_hull_meV_per_atom": 0, "magnetic_order_without_4f_moments": "none"}, "run_times": {"this_property": ["Our DFT code, HSE06 single point (20 atoms, 3×3×3 k-mesh): 27 s on 16 vCPUs (AMD EPYC).", "Our DFT code, HSE06 DFPT permittivity and Born charges with their ground state (20 atoms, 3×3×3 k-mesh): 3.2 min on 16 vCPUs (AMD EPYC).", "Together these used 59 vCPU-minutes."]}}